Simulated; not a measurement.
{"film": "amorphous In–Ga oxide (In:Ga = 1:2)", "defect": "one added H", "method": "Plane-wave PAW DFT in VASP 6.6.1, with the potentials In_d, Ga_d_GW, Zn, O and H, at 450 eV, in a periodic amorphous cell of about 72 metal atoms, made self-consistent at the one k-point (¼, ¼, ¼). Each run begins with a rough one in PBEsol, which in a charged cell gives a BRMIX warning, as it starts from neutral atoms. Every run is a single point at a structure that r²SCAN relaxed in our DFT code, in a cell that a learned potential had quenched. A defect's structure is a minimum from a search about one site. It needn't be the lowest there, nor its charge the stable one. The cell has one defect for about 100 O, and a uniform background cancels any charge. Its O are matched to the perfect film's by the least movement, which also names any vacant site, and a distance from the defect is from the nearest of that site and its H. The O K edge is the absorption of X-rays by one O's 1s electron, in the dipole approximation, as the mean of three polarisations. The cell is made self-consistent, without spin, with a whole 1s electron or half of one taken from that O and from the cell, in the meta-GGA r²SCAN or LAK. With that density held, the empty levels are found at four special k-points. A line's energy is its level, plus the cost in total energy of the whole hole in the same functional, plus one constant for each method, which puts crystalline ZnO's highest peak at 537.6 eV, the median of seven published spectra, which span 1.1 eV. Lines are Gaussians, 1 eV wide at half height, and there are no vibrations or excitations of a second electron. Everything is for 528 to 548 eV. The edge is where the cross-section first reaches 0.25 Mb, the mean energy is weighted by it, and a peak is a maximum that stands out by 3% of the highest. An initial-state shift is the depth of r²SCAN's 1s level with no hole, less the mean in the perfect cell. For that, the levels of the half of the atoms that lie furthest from the defect are aligned with the perfect cell's. The O is the hydroxyl's, or at a vacancy the one within 4 Å whose level the vacancy changes most, up or down. It's compared with the O at the same site of the perfect film. A film's spectrum would be the mean over all its O. The initial-state shifts aren't corrected for the charged defect's periodic images or background. In, Ga and Zn count as bonded to O within 2.65, 2.35 and 2.5 Å, and to H within 2.45, 2.2 and 2.25, and H to O within 1.3. Sites with no such form, which can be most of them, give no value. Two sites that lead to one form count once, and a quantity is over those that have it in all its methods.", "film's_making": "The film is modelled by 8 cubic, periodic and stoichiometric cells of 180 atoms, with no surface and no hydrogen of their own. A learned potential cooled each from a melt, at 10 K/ps from 1,900 to 700 K, at no pressure. r²SCAN relaxed the cells to zero pressure, though a cube keeps a shear stress of about 1 GPa, and aged them: it put a vacancy (neutral, and +2) or a proton at each O, or a hydride beside each metal atom, relaxed, undid that and relaxed again, and kept any form that was over 0.04 eV lower with no O–O or metal–metal bond. A wider search can still find lower ones. A sputtered or ALD film isn't made so, and its structure may differ.", "known_errors": "At three sites in r²SCAN with a whole hole, a 3×3×3 mesh in place of the four k-points changed the cross-section by 1% on average, and moved the edge and peaks by at most 0.1 eV, though a faint peak can come or go. No larger cell was tried, and no second code has repeated a spectrum.", "lab_check": "Six measured peaks of crystalline β-Ga₂O₃, In₂O₃ and Mg(OH)₂ were compared with our nearest ones. On the scale that we had fixed beforehand, from the highest peaks of ZnO and MgO, r²SCAN's with a whole hole were 1.0 eV off on average, or 30% of the peaks' spacing, which misses our bar of 15%. That matched different peaks of MgO, so after seeing the spectra we set the scale here on ZnO alone. On it the miss is 0.5 eV (15%) with a whole hole in either functional, which is no fresh test. Half a hole does as well on the oxides, but gives no separate first peak in the hydroxide. The heights weren't checked, and we found no measured spectrum of a film like these or of a defect.", "summary_of": "O K edges", "density_g/cm³": 5.82, "cells": 8, "the change from the perfect film in the edge of a hydroxyl's O at charge +1, in eV": {"values": 32, "how_many_of_those_are_of_a_form_that": {"leaves a lasting rearrangement of the film": 10, "lies over another that a wider search found at its site": 4, "relaxes to another structure in HSE06": 1}, "mean": {"r²SCAN, whole hole": 1.74, "r²SCAN, half a hole": 1.88, "LAK, whole hole": 1.82}, "standard_deviation": {"r²SCAN, whole hole": 0.45, "r²SCAN, half a hole": 0.46, "LAK, whole hole": 0.47}, "least": {"r²SCAN, whole hole": 0.59, "r²SCAN, half a hole": 0.81, "LAK, whole hole": 0.7}, "most": {"r²SCAN, whole hole": 2.8, "r²SCAN, half a hole": 2.92, "LAK, whole hole": 2.96}, "mean_by_the_atom's_neighbours,_or_for_a_hydroxyl's_H_by_its_O's": {"Ga2 (7 values)": {"r²SCAN, whole hole": 1.83, "r²SCAN, half a hole": 2.1, "LAK, whole hole": 1.86}, "In2Ga (7 values)": {"r²SCAN, whole hole": 1.82, "r²SCAN, half a hole": 1.87, "LAK, whole hole": 1.93}, "InGa (10 values)": {"r²SCAN, whole hole": 1.69, "r²SCAN, half a hole": 1.84, "LAK, whole hole": 1.76}, "InGa2 (4 values)": {"r²SCAN, whole hole": 1.76, "r²SCAN, half a hole": 1.84, "LAK, whole hole": 1.83}}}, "the change from the perfect film in the mean energy of a hydroxyl's O at charge +1, in eV": {"values": 32, "how_many_of_those_are_of_a_form_that": {"leaves a lasting rearrangement of the film": 10, "lies over another that a wider search found at its site": 4, "relaxes to another structure in HSE06": 1}, "mean": {"r²SCAN, whole hole": 0.97, "r²SCAN, half a hole": 1.38, "LAK, whole hole": 0.99}, "standard_deviation": {"r²SCAN, whole hole": 0.23, "r²SCAN, half a hole": 0.25, "LAK, whole hole": 0.23}, "least": {"r²SCAN, whole hole": 0.56, "r²SCAN, half a hole": 0.86}, "most": {"r²SCAN, whole hole": 1.43, "r²SCAN, half a hole": 1.86, "LAK, whole hole": 1.42}, "mean_by_the_atom's_neighbours,_or_for_a_hydroxyl's_H_by_its_O's": {"Ga2 (7 values)": {"r²SCAN, whole hole": 0.96, "r²SCAN, half a hole": 1.34, "LAK, whole hole": 0.96}, "In2Ga (7 values)": {"r²SCAN, whole hole": 0.97, "r²SCAN, half a hole": 1.36, "LAK, whole hole": 1.01}, "InGa (10 values)": {"r²SCAN, whole hole": 0.98, "r²SCAN, half a hole": 1.43, "LAK, whole hole": 0.99}, "InGa2 (4 values)": {"r²SCAN, whole hole": 0.88, "r²SCAN, half a hole": 1.28, "LAK, whole hole": 0.91}}}, "the edge of a hydroxyl's O at charge +1, in eV": {"values": 32, "how_many_of_those_are_of_a_form_that": {"leaves a lasting rearrangement of the film": 10, "lies over another that a wider search found at its site": 4, "relaxes to another structure in HSE06": 1}, "mean": {"r²SCAN, whole hole": 533.73, "r²SCAN, half a hole": 533.87, "LAK, whole hole": 533.78}, "standard_deviation": {"r²SCAN, whole hole": 0.42, "r²SCAN, half a hole": 0.58, "LAK, whole hole": 0.41}, "least": {"r²SCAN, whole hole": 533.07, "r²SCAN, half a hole": 532.96, "LAK, whole hole": 533.19}, "most": {"r²SCAN, whole hole": 534.59, "r²SCAN, half a hole": 534.88, "LAK, whole hole": 534.65}, "mean_by_the_atom's_neighbours,_or_for_a_hydroxyl's_H_by_its_O's": {"Ga2 (7 values)": {"r²SCAN, whole hole": 534.2, "r²SCAN, half a hole": 534.58, "LAK, whole hole": 534.2}, "In2Ga (7 values)": {"r²SCAN, whole hole": 533.52, "r²SCAN, half a hole": 533.5, "LAK, whole hole": 533.59}, "InGa (10 values)": {"r²SCAN, whole hole": 533.6, "r²SCAN, half a hole": 533.74, "LAK, whole hole": 533.64}, "InGa2 (4 values)": {"r²SCAN, whole hole": 533.98, "r²SCAN, half a hole": 534.13, "LAK, whole hole": 534.03}}}, "the mean energy of a hydroxyl's O at charge +1, in eV": {"values": 32, "how_many_of_those_are_of_a_form_that": {"leaves a lasting rearrangement of the film": 10, "lies over another that a wider search found at its site": 4, "relaxes to another structure in HSE06": 1}, "mean": {"r²SCAN, whole hole": 539.56, "r²SCAN, half a hole": 540.31, "LAK, whole hole": 539.56}, "standard_deviation": {"r²SCAN, whole hole": 0.23, "r²SCAN, half a hole": 0.25, "LAK, whole hole": 0.24}, "least": {"r²SCAN, whole hole": 538.96, "r²SCAN, half a hole": 539.75, "LAK, whole hole": 538.92}, "most": {"r²SCAN, whole hole": 539.97, "r²SCAN, half a hole": 540.75, "LAK, whole hole": 539.94}, "mean_by_the_atom's_neighbours,_or_for_a_hydroxyl's_H_by_its_O's": {"Ga2 (7 values)": {"r²SCAN, whole hole": 539.7, "r²SCAN, half a hole": 540.52, "LAK, whole hole": 539.67}, "In2Ga (7 values)": {"r²SCAN, whole hole": 539.54, "r²SCAN, half a hole": 540.22, "LAK, whole hole": 539.57}, "InGa (10 values)": {"r²SCAN, whole hole": 539.46, "r²SCAN, half a hole": 540.22, "LAK, whole hole": 539.44}, "InGa2 (4 values)": {"r²SCAN, whole hole": 539.71, "r²SCAN, half a hole": 540.49, "LAK, whole hole": 539.73}}}}